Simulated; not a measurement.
{"formula": "Ni2SbO3", "space_group": "P-1", "property": "band gap and magnetic moments under pressure", "method": {"name": "r²SCAN+U (U = 2.4 eV on Ni), from cells of slightly less and more volume with the shape and atoms relaxed, at 0 K", "program": "dft", "known_error": "In our tests of r²SCAN on nine mostly stiff crystals without moments, the gap's dE/d ln V was on average 1.0 eV from the measured one and its dE/dP 7 meV per GPa, though a soft crystal's error per GPa can be many times that, and those tests say nothing of a magnet's slopes."}, "notes": ["The slopes leave out spin–orbit coupling, which can change them.", "The remaining notes are on the crystal's structure and ground state.", "In our tests on oxides of divalent Mn or Ni, the gap in r²SCAN with a U was mostly too narrow, by up to 1.8 eV.", "r²SCAN+U can choose the wrong magnetic order, or give one to a crystal that really has none."], "caution": "The crystal's structure or ground state is in some doubt; see the notes after the results.", "values": {"gap_slope_with_pressure_meV_per_GPa": 21.4, "gap_slope_with_log_volume_eV": -1.72, "least_direct_gap_slope_with_log_volume_eV": -1.11, "log_moment_slope_with_log_volume": 0.1, "hydrostatic_bulk_modulus_GPa": 80.2}, "structure": {"cell": {"a": 5.161, "b": 5.95, "c": 6.123, "alpha": 105.6, "beta": 100.51, "gamma": 107.65}, "sites": [["Ni", "2i", 0.2276, 0.0283, 0.3949], ["Ni", "2i", 0.2389, 0.5369, 0.4222], ["Sb", "2i", 0.3166, 0.1168, 0.9211], ["O", "2i", 0.0368, 0.7704, 0.5405], ["O", "2i", 0.4311, 0.312, 0.2844], ["O", "2i", 0.4388, 0.7982, 0.2891]], "relaxed_in": "r²SCAN+U (U = 2.4 eV on Ni)", "starting_structure": "a calculated one from the Alexandria database"}, "ground_state": {"method": "r²SCAN+U", "program": "dft", "energy_above_hull_meV_per_atom": 316, "band_gap_eV": 1.05, "band_gap_with_spin_orbit_eV": 1.05, "magnetic_order": "antiferromagnetic"}, "notes_on_the_results": {"notes": ["With 2% less and more volume (steps of 0.02 in ln V), and the shape and atoms relaxed, in the same magnetic order, the pressure changes by +1.74 and −1.47 GPa, which is a bulk modulus of 80.2 GPa. Each 1% of volume changes a by 0.38%, b by 0.14% and c by 0.20%, and the angles too.", "The r²SCAN+U gap changes by +37 meV when squeezed and by −31 meV when stretched, so dE/d ln V is −1.72 eV and dE/dP is 21.4 meV per GPa.", "The least direct gap changes by +26 meV when squeezed and by −19 meV when stretched, so its dE/d ln V is −1.11 eV and its dE/dP is 13.9 meV per GPa.", "The integral of the spin density's size, which is 0.64 μB per atom, changes by −0.20% when squeezed and by +0.20% when stretched, so d ln m/d ln V is 0.10.", "The remaining notes are on the crystal's structure and ground state.", "The lowest calculated mixture of competing phases rests on the fitted energy of Ni, with which that metal's compounds are usually off by 0.1 eV for each of its atoms, and seldom by over 0.3. Alloys and other metal-rich compounds of Ni are left out in r²SCAN+U, and one of them might lower the mixture."]}, "run_times": {"this_property": ["r²SCAN+U relaxation in a fixed cell, 9 runs (24 atoms, 120 k-points, spin-polarised): from 74 s (5 steps) to 2.3 min (6 steps) on 16 vCPUs (AMD EPYC), summing to 16 min.", "r²SCAN+U single point with band energies, 3 runs (24 atoms, 120 k-points, bands at 97 k-points, spin-polarised): 35 to 63 s each on 16 vCPUs (AMD EPYC), summing to 2.5 min.", "Together these used 4.9 vCPU-hours."]}}